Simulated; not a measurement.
{"formula": "La3Ni13B2", "space_group": "P6/mmm", "property": "dilute substitutional solute", "of": {"solute": "Ca"}, "method": {"name": "r²SCAN supercell, relaxed in a fixed cell and corrected for its strain", "program": "dft", "known_error": "In pure non-magnetic metals, plain r²SCAN missed 22 measured heats of solution by 0.13 eV on average and up to 0.5, 32 changes of volume by 0.6 Å³ and up to 3.8, with transition metals' the worst, and 18 bindings with a vacancy by 0.07 eV and up to 0.2, and all three heats at saturation were 0.3 to 0.7 eV too high; no compound was checked; no magnet was checked in this functional."}, "notes": ["One atom of Ca took the place of one of La or Ni or B in an antiferromagnetic supercell of 108 atoms that repeats every 8.7 Å, and the atoms were relaxed in the fixed cell. Each of six unlike sites was calculated.", "An element's sites are numbered in the order in which the structure lists them."], "caution": "The crystal's structure or ground state is in some doubt; see the notes after the results.", "structure": {"cell": {"a": 5.039, "c": 10.859}, "sites": [["La", "1a", 0, 0, 0], ["La", "2e", 0, 0, 0.3277], ["Ni", "3g", 0.5, 0, 0.5], ["Ni", "4h", "1/3", "2/3", 0.3192], ["Ni", "6i", 0.5, 0, 0.1319], ["B", "2c", "1/3", "2/3", 0]], "relaxed_in": "r²SCAN", "starting_structure": "a calculated one from the Materials Project"}, "values": {"replaces": "La", "site": ["La", "1a", 0, 0, 0], "heat_of_solution_from_its_element_eV": -0.96, "chemical_potential_of_the_replaced_atom_for_that_heat_from_its_element_eV": -1.03, "heat_of_solution_at_saturation_eV": -0.03, "change_of_volume_Å3_per_solute_atom": -5.1}, "ground_state": {"method": "r²SCAN", "program": "dft", "energy_above_hull_meV_per_atom": 5, "magnetic_order": "antiferromagnetic", "kind_of_order_is_decided_in_this_method": false}, "notes_on_the_results": {"notes": ["Its heat of solution on La1 is −0.96 eV, counted from fcc Ca (space group Fm-3m), so dissolving it gives off heat. That is for the growth of the host that favours the solute most, with a chemical potential, counted from the element at 0 K, of −1.03 eV for La, in equilibrium with solid LaNi₅, solid LaNi₄B (structure by analogy) and solid LaNi₁₂B₆ from the Materials Project. The heat would be −0.11 eV on La2, 1.16 eV on Ni2, 1.64 eV on Ni1, 2.71 eV on Ni3 and 3.95 eV on B, in the growth that favours each. So those differences needn't be site preferences. The Ca prefers the site of La1 to that of Ni2 by 2.17 eV where the host is grown poorest in La, and the site of La1 to that of Ni2 by 1.84 eV where it is poorest in Ni or B. At saturation the heat on La1 is −0.03 eV, with chemical potentials, counted from the elements at 0 K, of −0.65 eV for Ca and −0.75 eV for La, in equilibrium with solid LaNi₄B (structure by analogy) and solid CaLaNi₈B₂ from OQMD. That heat depends on how stable solid LaNi₄B and solid CaLaNi₈B₂ really are, for which only a predicted structure was used. With little or no cost even then, it may dissolve far beyond the dilute limit, or form a compound that isn't listed.", "With the Ca on La1, relaxing moves the nearest atoms: 12 Ni by 0.02 Å inwards; 6 B by 0.03 Å inwards. The Ca stays on the site, and as nearest neighbours has 12 Ni at 2.88 Å and 6 B at 2.88 Å. By the cell's stress and the host's bulk modulus, each atom of Ca would shrink the crystal by 5.1 Å³, or 38% of a mean atom's volume. The Ca has next to no moment.", "On La2 the Ca would change the volume by −3.1 Å³, and has 18 Ni at 2.91 to 3.29 Å. On Ni2 it would change the volume by +14.5 Å³, and has 9 Ni at 2.61 to 2.84 Å and 3 La at 3.13 Å. On Ni1 it would change the volume by +14.9 Å³, and has 8 Ni at 2.67 Å. On Ni3 it would change the volume by +15.7 Å³, ends 0.57 Å off the site, and has 6 Ni at 2.45 to 2.69 Å and 2 B at 2.59 Å. On B it would change the volume by +20.9 Å³, and has 6 Ni at 2.42 Å and 3 B at 2.79 Å.", "No site between the atoms was calculated. Each cell was relaxed again after the Ca had been pushed 0.3 Å off its place, so that no symmetry could hold it. That gained no more than 0.02 eV. A lower form may still have been missed. Zero-point motion and the entropy of vibrations are left out.", "The remaining notes are on the crystal's structure and ground state.", "The magnetic order is undecided, since the lowest states are too close to rank with confidence. DFT often gives a metal weak moments that the real one lacks, so this one's may not be real."]}, "run_times": {"this_property": ["Choice of a supercell: 1 s on 16 vCPUs (Intel Xeon).", "r²SCAN single point, 8 runs (spin-polarised): from 40 s (36 atoms, 441 k-points) to 10 min (108 atoms, 147 k-points) on 16 vCPUs, summing to 43 min.", "r²SCAN single point (108 atoms, 147 k-points, spin-polarised): 7.9 min on 32 vCPUs (AMD EPYC).", "r²SCAN relaxation in a fixed cell, 18 runs (108 atoms, 18 k-points, spin-polarised): from 2.3 min (4 steps) to 14 min (6 steps) on 16 vCPUs (AMD EPYC), summing to 2.0 h.", "Together these used 47 vCPU-hours.", "Its runs, timed or not, include those on the perfect crystal, but not any shared ones behind its elements' energies and its competing phases."]}}